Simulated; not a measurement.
{"formula": "GeS2", "space_group": "P2_1/c", "property": "point defect", "of": {"defect": "S on Ge's site", "site": ["Ge", "4e", 0.3399, 0.5026, 0.7045]}, "method": {"name": "r²SCAN+rVV10 supercell at one k-point, searched from several starting structures in PBEsol, corrected for its size, and set against HSE06's band edges", "program": "VASP 6.6.1, with our DFT code for the band edges and the permittivity, and pydefect 0.10.1 for the correction", "known_error": "This sort of defect wasn't checked systematically, but donors' levels deeper than 0.1 eV were 0.4 eV from measured ones on average, and anion vacancies' 0.6 eV; formation energies were 0.5 eV off for Schottky and Frenkel pairs, nearly all in halides, and a like calculation of neutral oxygen vacancies was 0.8 eV off."}, "notes": ["Charges from +2 to −2 were calculated, in a supercell of 96 atoms whose images lie 13.2 Å apart. There, at one mean-value k-point, away from Γ, VASP relaxed 19 defect structures with PBEsol, and then, with r²SCAN+rVV10, the best at each charge that the defect held. A relaxation stops, often at its first step in the second functional, once it is predicted to gain under 4 meV more in the first or 8 meV in the second, and that gain is counted. One that runs out of steps may have up to 50 meV left. The size correction (after Kumagai and Oba) uses a static permittivity of 4.2 to 8.0 by axis. Of three sites it is on the one that is lowest at a charge of +2, by 0.22 and 0.26 eV in PBEsol. Its other charges were started only there, and on another site its levels may differ. Of the four sites that Ge has, only three were calculated.", "The remaining notes are on the crystal's structure and ground state.", "A real form can lie above another if it is made at high pressure or temperature. DFT can also misrank two forms, as r²SCAN puts rutile above anatase, and hcp Co above bcc.", "The gap in r²SCAN+rVV10 is typically 20 to 30% too narrow, by our tests."], "caution": "Some of these results are doubtful; see the notes after them.", "structure": {"cell": {"a": 6.719, "b": 16.122, "c": 11.445, "beta": 90.79}, "sites": [["Ge", "4e", 0.1576, 0.1527, 0.279], ["Ge", "4e", 0.1734, 0.6925, 0.7761], ["Ge", "4e", 0.329, 0.1516, 0.7208], ["Ge", "4e", 0.3399, 0.5026, 0.7045], ["S", "4e", 0.0731, 0.1691, 0.5998], ["S", "4e", 0.1686, 0.6772, 0.2133], ["S", "4e", 0.1763, 0.6091, 0.622], ["S", "4e", 0.2213, 0.0364, 0.3779], ["S", "4e", 0.2727, 0.1129, 0.1053], ["S", "4e", 0.3293, 0.2442, 0.8633], ["S", "4e", 0.3332, 0.0257, 0.8006], ["S", "4e", 0.4202, 0.6677, 0.9019]], "relaxed_in": "r²SCAN+rVV10", "starting_structure": "a measured one from the Crystallography Open Database"}, "values": {"host_band_gap_eV": 3.47, "stable_charges": [1, 0, -2], "further_charges_may_be_stable": true, "transition_levels": [{"charges": "+1/0", "above_valence_band_eV": 1.1, "below_conduction_band_eV": 2.36}, {"charges": "0/-2", "above_valence_band_eV": 2.34, "below_conduction_band_eV": 1.13}], "formation_energy_with_fermi_level_at_valence_band_top_eV": {"+2": 1.05, "+1": 0.96, "0": 2.06, "-1": 4.44, "-2": 6.74}, "formation_energy_with_fermi_level_in_mid_gap_eV": 2.06, "growth_for_these_energies": {"favours_the_defect": "most", "chemical_potentials_from_elements_at_0_K_eV": {"S": 0.0, "Ge": -1.17}, "in_equilibrium_with": ["elemental S"]}, "opposite_growth": {"chemical_potentials_from_elements_at_0_K_eV": {"S": -0.59, "Ge": 0.0}, "in_equilibrium_with": ["elemental Ge"], "adds_to_formation_energy_eV": 1.76}, "unpaired_electrons": {"+1": 1, "0": 0, "-2": 0}}, "ground_state": {"method": "r²SCAN+rVV10", "program": "our DFT code", "energy_above_hull_meV_per_atom": 8, "magnetic_order": "none"}, "notes_on_the_results": {"notes": ["Aligned by the mean electrostatic potential, HSE06's valence-band top lies 0.42 eV below r²SCAN+rVV10's, and its conduction-band bottom 0.30 eV above r²SCAN+rVV10's, whose gap is 2.75 eV with the supercell's settings. Unless it is said below, a deep level stays put while those edges move, so its depth changes by that edge's shift.", "The level (0/−2) takes more than one electron at once, but there the charge −1 lies 0.04 eV higher, so near that a negative U isn't shown.", "At a charge of +1, with one unpaired electron and 59% of the atoms' spin on one S, it has 3 S at 2.04 to 2.10 Å, where Ge had 4 S at 2.23 Å, and one S atom has moved 0.8 Å away from the defect's site. At a charge of 0, it has 4 S at 2.08 to 2.46 Å, where Ge had 4 S at 2.23 Å, and lies 0.4 Å off the site. At a charge of −2, it has 2 S at 2.04 to 2.10 Å, where Ge had 4 S at 2.23 Å, and lies 1.1 Å off the site, and one S atom has moved 0.8 Å away from the defect's site.", "At a charge of +2 it or the atoms near it can rearrange, but the best such structure that was found misses being stable by 0.10 eV where it comes nearest: it has 4 S at 2.05 to 2.09 Å, where Ge had 4 S at 2.23 Å.", "At a charge of −2 the defect can capture a hole from the valence-band top, which frees 2.30 eV. Its luminescence isn't settled, since the run at a charge of −1 with the atoms held didn't finish. This capture is at the level (−1/−2), 2.30 eV above the valence-band top and 1.17 eV below the conduction-band bottom. That isn't among the levels above, since the state at a charge of −1 misses being stable by 0.04 eV where it comes nearest. In that state, with one unpaired electron and 75% of the atoms' spin on two S, it has 3 S at 2.09 to 2.39 Å, where Ge had 4 S at 2.23 Å, and lies 0.6 Å off the site.", "With the Fermi level less than 0.10 eV below the conduction-band bottom its energy is below zero, so it would form until it had pushed the Fermi level back.", "Only the nearest neighbours are listed, so longer bonds may be left out. HSE06 often makes so wide a gap too narrow, by a few tenths of an eV or, in the widest, by over 2 eV, so levels may lie further from one edge or both than is given, and one just inside the true gap may be missed. The edges' error also passes into the formation energies of charged states, and of those with a shallow or localised carrier.", "The remaining notes are on the crystal's structure and ground state.", "The crystal lies 8 meV per atom above another structure of this formula, a measured one (COD 1528803) in space group I-42d, whose strongest bonds, judged by their lengths, form a three-dimensional network."]}, "run_times": {"this_property": ["Our DFT code, r²SCAN single point, 2 runs (48 atoms): 10 s (8 k-points) and 20 s (36 k-points) on 16 vCPUs (AMD EPYC).", "Our DFT code, r²SCAN single point with band energies, 3 runs (48 atoms): from 15 s (8 k-points, bands at 15 k-points) to 27 s (8 k-points, bands at 37 k-points) on 16 vCPUs (AMD EPYC), summing to 63 s.", "Our DFT code, HSE06 single point with band energies (48 atoms, 4 k-points, bands at 2 k-points): 3.3 min on 32 vCPUs (AMD EPYC).", "Our DFT code, r²SCAN DFPT Γ-point phonons, permittivity and Born charges with their ground state (48 atoms, 16 k-points, 16-point k-mesh for the density and further k-points of its own for the field's response): 8.4 min on 16 vCPUs (AMD EPYC).", "pydefect, finite-size charge corrections, 18 runs: 2 to 3 s each on 4 vCPUs (Intel Xeon), summing to 39 s.", "Its runs, timed or not, include those on the perfect crystal, and any on an element, but not those behind its hull of competing phases."]}}